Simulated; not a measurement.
{"series": "A free film of polar orthorhombic (Pca2₁) Hf0.5Zr0.5O2 with (011) faces, 8 layers of cations thick, with its lattice free", "what_changes": "what cancels the polarisation's bound charge", "about": "These values are gathered from the members' own records, and the series may have further members that aren't given here. A pair of members is compared in the methods that have both. The methods disagree on it if two put it in opposite orders, each by more than any stated margin, and it's otherwise too close to tell if one is within that margin. Signs are counted likewise. A percentage is null where the mean size is within the margin. Agreement between methods doesn't show that they're right.", "quantities": [{"quantity": "the film's gap, in eV", "methods_and_checks": [{"for": ["nothing"], "about": "Single points, in VASP unless another code is named, on r²SCAN+rVV10 structures that the learned potential PET-MAD searched, at 0 K with static nuclei. One-shot HSE06 is HSE06's energy and levels on r²SCAN+rVV10's orbitals, without self-consistency. The crystals' ionisation energies in HSE06, one-shot or self-consistent, against 9 from photoemission on oxides and GaN: 7% off on average (our mark is 10%), and 3 are too large in size; the changes between them are 71% off (mark 50%), and 24 of 27 go the right way. This missed our marks. A search with twice the effort, from another seed, found a lower form, by over 0.02 J/m², in 0 of 40 bare films that keep their phase. The largest gain was 0.00 J/m², or 0% of their mean surface energy. The records give the forms so found, but a film with no such start may have missed as much. One-shot gaps are wider than self-consistent ones by 10% in TiO2, 32% in CeO2, and within 5% of them in our other compounds that had both."}, {"for": ["1 × (OH⁻ added on the polarisation's positive face and H⁺ added on its negative one)"], "about": "Single points, in VASP unless another code is named, on r²SCAN+rVV10 structures that the learned potential PET-MAD searched, at 0 K with static nuclei. One-shot HSE06 is HSE06's energy and levels on r²SCAN+rVV10's orbitals, without self-consistency. The crystals' ionisation energies in HSE06, one-shot or self-consistent, against 9 from photoemission on oxides and GaN: 7% off on average (our mark is 10%), and 3 are too large in size; the changes between them are 71% off (mark 50%), and 24 of 27 go the right way. This missed our marks. A search with twice the effort, from another seed, found a lower form, by over 0.02 J/m², in 3 of 34 films with an ending or moved ions that keep their phase. The largest gain was 0.09 J/m², or 8% of their mean surface energy. The records give the forms so found, but a film with no such start may have missed as much. With hydrogen on the faces, the levels depend on which of several nearly tied arrangements is lowest. In 33 of our first 94 watered films with several forms, those within 0.1 eV of each other differed by over 0.5 eV in the vacuum's step, and by up to 1.9 eV, or 30% of an ionisation energy. One-shot gaps are wider than self-consistent ones by 10% in TiO2, 32% in CeO2, and within 5% of them in our other compounds that had both."}], "members": [{"member": "nothing", "note": "It has left its phase, as it was cut.", "r²SCAN+rVV10": 4.44, "one-shot HSE06": 5.63, "HSE06": 5.54}, {"member": "1 × (OH⁻ added on the polarisation's positive face and H⁺ added on its negative one)", "r²SCAN+rVV10": 4.25, "one-shot HSE06": 5.45, "HSE06": 5.26}], "agreement": {"margin": 0.05, "all methods": {"on_each_member's_sign": {"agree": 2, "disagree": 0}, "on_each_pair's_order": {"agree": 1, "disagree": 0}}, "one-shot HSE06 against r²SCAN+rVV10": {"on_each_member's_sign": {"agree": 2, "disagree": 0}, "on_each_pair's_order": {"agree": 1, "disagree": 0}, "mean_difference": 1.19, "mean_absolute_difference_as_percent_of_the_mean_size": 27.5, "mean_absolute_difference_in_changes_between_members_as_percent_of_their_mean_size": 5.3}, "HSE06 against r²SCAN+rVV10": {"on_each_member's_sign": {"agree": 2, "disagree": 0}, "on_each_pair's_order": {"agree": 1, "disagree": 0}, "mean_difference": 1.05, "mean_absolute_difference_as_percent_of_the_mean_size": 24.3, "mean_absolute_difference_in_changes_between_members_as_percent_of_their_mean_size": 47.4}}}, {"quantity": "the mean strain of the free lattice, in per cent", "methods_and_checks": [{"for": ["nothing"], "about": "Single points, in VASP unless another code is named, on r²SCAN+rVV10 structures that the learned potential PET-MAD searched, at 0 K with static nuclei. One-shot HSE06 is HSE06's energy and levels on r²SCAN+rVV10's orbitals, without self-consistency. It hasn't been checked against measurements. A search with twice the effort, from another seed, found a lower form, by over 0.02 J/m², in 0 of 40 bare films that keep their phase. The largest gain was 0.00 J/m², or 0% of their mean surface energy. The records give the forms so found, but a film with no such start may have missed as much."}, {"for": ["1 × (OH⁻ added on the polarisation's positive face and H⁺ added on its negative one)"], "about": "Single points, in VASP unless another code is named, on r²SCAN+rVV10 structures that the learned potential PET-MAD searched, at 0 K with static nuclei. One-shot HSE06 is HSE06's energy and levels on r²SCAN+rVV10's orbitals, without self-consistency. It hasn't been checked against measurements. A search with twice the effort, from another seed, found a lower form, by over 0.02 J/m², in 3 of 34 films with an ending or moved ions that keep their phase. The largest gain was 0.09 J/m², or 8% of their mean surface energy. The records give the forms so found, but a film with no such start may have missed as much."}], "members": [{"member": "nothing", "note": "It has left its phase, as it was cut.", "r²SCAN+rVV10": -1.29}, {"member": "1 × (OH⁻ added on the polarisation's positive face and H⁺ added on its negative one)", "r²SCAN+rVV10": -0.77}]}, {"quantity": "the vacuum's level beside the polarisation's negative face, over that beside its positive one, in eV", "methods_and_checks": [{"for": ["nothing"], "about": "Single points, in VASP unless another code is named, on r²SCAN+rVV10 structures that the learned potential PET-MAD searched, at 0 K with static nuclei. One-shot HSE06 is HSE06's energy and levels on r²SCAN+rVV10's orbitals, without self-consistency. It hasn't been checked against measurements. A search with twice the effort, from another seed, found a lower form, by over 0.02 J/m², in 0 of 40 bare films that keep their phase. The largest gain was 0.00 J/m², or 0% of their mean surface energy. The records give the forms so found, but a film with no such start may have missed as much."}, {"for": ["1 × (OH⁻ added on the polarisation's positive face and H⁺ added on its negative one)"], "about": "Single points, in VASP unless another code is named, on r²SCAN+rVV10 structures that the learned potential PET-MAD searched, at 0 K with static nuclei. One-shot HSE06 is HSE06's energy and levels on r²SCAN+rVV10's orbitals, without self-consistency. It hasn't been checked against measurements. A search with twice the effort, from another seed, found a lower form, by over 0.02 J/m², in 3 of 34 films with an ending or moved ions that keep their phase. The largest gain was 0.09 J/m², or 8% of their mean surface energy. The records give the forms so found, but a film with no such start may have missed as much. With hydrogen on the faces, the levels depend on which of several nearly tied arrangements is lowest. In 33 of our first 94 watered films with several forms, those within 0.1 eV of each other differed by over 0.5 eV in the vacuum's step, and by up to 1.9 eV, or 30% of an ionisation energy."}], "members": [{"member": "nothing", "note": "It has left its phase, as it was cut.", "r²SCAN+rVV10": 0.0, "r²SCAN": 0.0, "PBEsol": 0.0, "LDA": 0.0}, {"member": "1 × (OH⁻ added on the polarisation's positive face and H⁺ added on its negative one)", "r²SCAN+rVV10": -1.0, "r²SCAN": -1.01, "PBEsol": -0.88, "LDA": -0.83}], "agreement": {"margin": 0.05, "all methods": {"on_each_member's_sign": {"agree": 1, "disagree": 0, "too_close_to_tell": 1}, "on_each_pair's_order": {"agree": 1, "disagree": 0}}, "r²SCAN against r²SCAN+rVV10": {"on_each_member's_sign": {"agree": 1, "disagree": 0, "too_close_to_tell": 1}, "on_each_pair's_order": {"agree": 1, "disagree": 0}, "mean_difference": -0.005, "mean_absolute_difference_as_percent_of_the_mean_size": 1.0, "mean_absolute_difference_in_changes_between_members_as_percent_of_their_mean_size": 1.0}, "PBEsol against r²SCAN+rVV10": {"on_each_member's_sign": {"agree": 1, "disagree": 0, "too_close_to_tell": 1}, "on_each_pair's_order": {"agree": 1, "disagree": 0}, "mean_difference": 0.06, "mean_absolute_difference_as_percent_of_the_mean_size": 12.0, "mean_absolute_difference_in_changes_between_members_as_percent_of_their_mean_size": 12.0}, "LDA against r²SCAN+rVV10": {"on_each_member's_sign": {"agree": 1, "disagree": 0, "too_close_to_tell": 1}, "on_each_pair's_order": {"agree": 1, "disagree": 0}, "mean_difference": 0.085, "mean_absolute_difference_as_percent_of_the_mean_size": 17.0, "mean_absolute_difference_in_changes_between_members_as_percent_of_their_mean_size": 17.0}}}]}